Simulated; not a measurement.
{"property": "binding energies and charge levels of a defect pair", "host": "zinc-blende BAs", "formula": "BAs", "space_group": "F-43m", "defect": "As on a site of B next to an interstitial H", "symbol": "As_B–H_i", "method": "The defects' values and the gaps are calculated by DFT, and not measured. The main ones are the hybrid HSE06's, with r²SCAN's beside them where those were obtained. The program is the DFT code, a plane-wave PAW code, at 420 eV, with one mean-value k-point in each supercell. In every functional the cell is held at r²SCAN's lattice, and the host's sites and the distances between them are r²SCAN's. At each charge r²SCAN relaxed many starts in the small cell (sites, bonds made or broken, spins and random moves), and the best of those in the main cell. HSE06 then relaxed the best few at the charges that might be stable, with further starts where a carrier might settle on one atom. In the main cell the lowest states' energies add r²SCAN's change from that k-point to a 2×2×2 mesh. Charged cells have Kumagai and Oba's correction (Phys. Rev. B 89, 195205), by our own code, with the static permittivity. Band edges are the perfect crystal's in the same functional, a hybrid's from a coarse mesh plus r²SCAN's change to a fine one, and they aren't shifted to the measured gap. As a check of the size, r²SCAN's lowest structures were relaxed again in the large cell. There is no spin–orbit coupling, dispersion term or vibrational energy. Each run's spin is collinear and fixed. Open shells with no net spin were tried only on dangling bonds in a covalent crystal, or where some moments had turned over by themselves. Holes on separate anions were mostly tried only with parallel spins, so their net spin is undecided.", "known_error": "Against 60 measured levels of pairs, most of them in Si and none a deep one in an oxide, this method's HSE06 missed by 0.09 eV on average and by at most 0.42, so close levels or spins may be in the wrong order, and 14 of the 60 came out metastable or at or beyond a band's edge. Against 18 measured binding energies HSE06 missed by 0.21 eV on average and by at most 0.74, nearly always binding too strongly. Other functionals' values weren't checked against measurements. Levels in wide-gap oxides and nitrides are probably less sure, since they move with the share of exact exchange. The large cell moved about 95% of r²SCAN's levels and bindings by 0.09 eV or less, though it tends to move a layered host's further. Searching 61 defects again, with three times the random moves, found a lower state in HSE06 for 5 of them, by 0.2 to 0.5 eV, and at 7 of 183 stable charges.", "definitions": "The two parts are nearest neighbours of their kinds of site, and an interstitial lies beside its partner or on an atom beside it. A binding energy is the separate parts' energy less the pair's, so it's positive where they attract. At a fixed charge the parts share it in the cheapest way that their counted states allow, which may leave a hole (h⁺) or an electron (e⁻) to the crystal. At a given Fermi level each has its own stable charge, and electrons come and go at that level. A neutral defect is the lowest of its neutral state and its charged ones with their carriers given to the crystal, at the band's edge or self-trapped. Each charge has the lowest sites, shape and spin that were found for it, so a level may join states on unlike sites. Levels are thermodynamic. Stable charges, structures and unlabelled values are HSE06's. A level at or just beyond an edge is of a localised state, and may lie inside the real gap, above all where HSE06's is too narrow. Another functional's values are for the same charges, from its own valence band, and may lie outside its own gap. They're left out where no such state was obtained in it, or its lowest isn't counted. A state isn't counted if a carrier has over 30% of its weight spread on the far half of the atoms, so shallow, hydrogen-like levels are missing, and such a donor or acceptor shows as charged across the gap. Nor is one in which the host breaks down at an extreme charge, by joining its anions with more holes than the parts bring or by further atoms leaving their sites, though most that have a milder charge's shape do count, as do most pairs with v_O at +2. Such states weren't searched in full. A state's energy is its cell's less the perfect cell's, with its electrons exchanged at the valence band's top and no reservoir for its atoms. Its nearest atoms are in Å from its middle. An atom's moment is the spin in its share of the cell, which can be a neighbour's dangling bond's. A small v is a vacancy.", "notes_with_values_in_HSE06_unless_they_name_another_method": [], "band_gap_eV": {"HSE06": 1.83, "r2SCAN": 1.38}, "binding_energies": {"at_fixed_charge": [{"reaction": "As_B(+1) + H_i(0) → As_B–H_i(+1)", "binding_eV": {"HSE06": 1.73, "r2SCAN": 1.53, "r2SCAN_in_the_large_cell": 1.51}}, {"reaction": "As_B(+1) + H_i(-1) → As_B–H_i(0)", "binding_eV": {"HSE06": 1.13, "r2SCAN": 1.12, "r2SCAN_in_the_large_cell": 1.13}}, {"reaction": "As_B(0) + H_i(-1) → As_B–H_i(-1)", "binding_eV": {"HSE06": 0.74, "r2SCAN": 0.74, "r2SCAN_in_the_large_cell": 0.76}}], "by_fermi_level_in_HSE06": [{"fermi_level": "the valence band's top", "reaction": "As_B(+2) + H_i(+1) + 2 e⁻ → As_B–H_i(+1)", "binding_eV": {"HSE06": 0.27}}, {"fermi_level": "mid-gap", "reaction": "As_B(+1) + H_i(0) → As_B–H_i(+1)", "binding_eV": {"HSE06": 1.73}}, {"fermi_level": "the conduction band's bottom", "reaction": "As_B(0) + H_i(-1) → As_B–H_i(-1)", "binding_eV": {"HSE06": 0.74}}], "between_neutral_defects_in_HSE06": {"binding_eV": {"HSE06": 1.45}, "with_their_carriers_in_the_crystal": []}}, "stable_charges_in_HSE06": [1, 0, -1], "charge_transition_levels": [{"transition": "(+1/0)", "above_valence_band_eV": {"HSE06": 1.57, "r2SCAN": 1.17, "r2SCAN_in_the_large_cell": 1.15}, "below_conduction_band_in_HSE06_eV": 0.25}, {"transition": "(0/-1)", "above_valence_band_eV": {"HSE06": 1.68, "r2SCAN": 1.32, "r2SCAN_in_the_large_cell": 1.28}, "below_conduction_band_in_HSE06_eV": 0.14}], "parts_alone": {"As_B": {"stable_charges_in_HSE06": [2, 1, 0], "charge_transition_levels": [{"transition": "(+2/+1)", "above_valence_band_eV": {"HSE06": 0.83, "r2SCAN": 0.47, "r2SCAN_in_the_large_cell": 0.46}, "below_conduction_band_in_HSE06_eV": 1.0}, {"transition": "(+1/0)", "above_valence_band_eV": {"HSE06": 1.3, "r2SCAN": 0.94, "r2SCAN_in_the_large_cell": 0.91}, "below_conduction_band_in_HSE06_eV": 0.53}]}, "H_i": {"stable_charges_in_HSE06": [1, 0, -1], "charge_transition_levels": [{"transition": "(+1/0)", "above_valence_band_eV": {"HSE06": 0.63, "r2SCAN": 0.33, "r2SCAN_in_the_large_cell": 0.32}, "below_conduction_band_in_HSE06_eV": 1.19}, {"transition": "(0/-1)", "above_valence_band_eV": {"HSE06": 0.97, "r2SCAN": 0.76, "r2SCAN_in_the_large_cell": 0.77}, "below_conduction_band_in_HSE06_eV": 0.85}]}}, "states": [{"method": "HSE06, with r²SCAN's change to the finer mesh in its energy", "charge": 2, "stable_for_fermi_levels_eV": null, "net_spin_μB": 1, "structure": "One H lies between the sites, with 1 B at 1.21 Å. One As lies on a 4-fold site of B, with 1 H at 2.16 Å, 4 As at 2.33 to 2.37 Å and 1 B at 2.96 Å. Those two atoms are 2.16 Å apart. Of the host's other atoms, these have drawn apart: As–B from 2.07 to 2.83 Å. Its largest moments, in μB, are 0.45 on As.", "energy_eV": {"HSE06": -4712.73}, "of_which_Kumagai_Oba_correction_eV": 0.71}, {"method": "HSE06, with r²SCAN's change to the finer mesh in its energy", "charge": 1, "stable_for_fermi_levels_eV": [0.0, 1.57], "net_spin_μB": 0, "structure": "One H lies between the sites, with 1 As at 1.53 Å. One As lies on a 4-fold site of B, with 4 As at 2.35 to 2.58 Å. Those two atoms are 4.11 Å apart.", "energy_eV": {"HSE06": -4713.603}, "of_which_Kumagai_Oba_correction_eV": 0.218, "nearest_atoms": ["H 1.18 -1.19 -1.18", "As -1.18 1.19 1.18", "As 0.31 -0.30 -0.31", "As 2.41 -2.40 0.07", "As -0.07 -2.40 -2.41", "As 2.41 0.07 -2.41", "As -2.59 2.60 -0.06", "As 0.06 2.60 2.59", "As -2.59 -0.06 2.59", "B 1.15 -3.56 -1.15", "B 3.56 -1.15 -1.15", "B 1.15 -1.15 -3.56", "B 1.22 -1.21 1.29", "B -1.29 -1.21 -1.22", "B 1.22 1.30 -1.22"], "next_state_found": {"method": "HSE06, with r²SCAN's change to the finer mesh in its energy", "higher_by_eV": {"HSE06": 0.32}, "net_spin_μB": 0, "structure": "One As lies 0.32 Å from a 4-fold site of B, with 1 H at 1.57 Å and 4 As at 2.34 to 2.52 Å. One H lies between the sites, with 1 As at 1.57 Å. Those two atoms are 1.57 Å apart."}}, {"method": "HSE06, with r²SCAN's change to the finer mesh in its energy", "charge": 0, "stable_for_fermi_levels_eV": [1.57, 1.68], "net_spin_μB": 1, "structure": "One As lies 0.34 Å from a 4-fold site of B, with 1 H at 1.58 Å and 4 As at 2.36 to 2.57 Å. One H lies between the sites, with 1 As at 1.58 Å. Those two atoms are 1.58 Å apart. Its largest moments, in μB, are 0.11 on As, 0.11 on As and 0.10 on As.", "energy_eV": {"HSE06": -4712.028}, "of_which_Kumagai_Oba_correction_eV": 0, "nearest_atoms": ["As 0.45 0.45 0.46", "H -0.45 -0.45 -0.46", "B -1.81 0.66 -1.78", "B 0.66 -1.81 -1.78", "B -1.80 -1.80 0.68", "As -0.75 -0.75 2.10", "As -0.77 2.10 -0.73", "As 2.10 -0.77 -0.73", "As -0.55 -0.55 -2.93", "As -2.95 -0.55 -0.53", "As -0.55 -2.96 -0.53", "As 1.93 1.93 1.96"], "next_state_found": {"method": "HSE06, with r²SCAN's change to the finer mesh in its energy", "higher_by_eV": {"HSE06": 0.12}, "net_spin_μB": 1, "structure": "One As lies on a 4-fold site of B, with 4 As at 2.37 to 2.60 Å. One H lies between the sites, with 1 As at 1.55 Å. Those two atoms are 4.14 Å apart. Its largest moments, in μB, are 0.12 on As."}}, {"method": "HSE06, with r²SCAN's change to the finer mesh in its energy", "charge": -1, "stable_for_fermi_levels_eV": [1.68, 1.83], "net_spin_μB": 0, "structure": "One As lies 0.34 Å from a 4-fold site of B, with 1 H at 1.58 Å and 4 As at 2.39 to 2.61 Å. One H lies between the sites, with 1 As at 1.58 Å. Those two atoms are 1.58 Å apart.", "energy_eV": {"HSE06": -4710.344}, "of_which_Kumagai_Oba_correction_eV": 0.041, "nearest_atoms": ["As 0.46 0.46 0.45", "H -0.46 -0.46 -0.45", "B 0.65 -1.82 -1.77", "B -1.82 0.65 -1.77", "B -1.81 -1.81 0.70", "As -0.76 -0.76 2.11", "As -0.82 2.11 -0.74", "As 2.11 -0.82 -0.74", "As -0.57 -0.57 -2.91", "As -2.96 -0.56 -0.51", "As -0.56 -2.96 -0.51", "As 1.93 1.93 2.01"], "next_state_found": {"method": "HSE06, with r²SCAN's change to the finer mesh in its energy", "higher_by_eV": {"HSE06": 0.18}, "net_spin_μB": 0, "structure": "One H lies between the sites, with 1 B at 1.21 Å. One As lies on a 4-fold site of B, with 1 H at 2.01 Å, 4 As at 2.38 to 2.65 Å and 1 B at 2.75 Å. Those two atoms are 2.01 Å apart. Of the host's other atoms, these have drawn together: As–As from 3.38 to 2.81 Å. Of the host's other atoms, these have drawn apart: B–As from 2.07 to 2.86 Å."}}], "search": {"charges_tried": [-3, -2, -1, 0, 1, 2, 3, 4, 5], "r2SCAN_relaxations_in_the_small_cell": 488, "r2SCAN_relaxations_in_the_main_cell": 42, "HSE06_relaxations": 14}, "host_crystal": {"lattice": "relaxed in r²SCAN", "primitive_cell_Å": ["2.3919 -2.3919 0.0000", "-2.3919 0.0000 -2.3919", "2.3919 2.3919 0.0000"], "atoms_Å": ["B 0.0000 0.0000 0.0000", "As 1.1960 -1.1960 -1.1960"], "static_permittivity_in_r2SCAN_xx_yy_zz": [9.4, 9.4, 9.4], "supercells": {"small": {"atoms": 64, "nearest_image_Å": 9.6}, "main": {"atoms": 216, "nearest_image_Å": 14.4, "matrix": [[-3, 0, 3], [-3, 0, -3], [-3, -6, -3]], "k_point": [0.23, -0.23, -0.25]}, "large": {"atoms": 512, "nearest_image_Å": 19.1}}}, "run_times": ["search of many r²SCAN relaxations, four at a time, in the small cell, 13 runs (64 to 65 atoms): 464 to 1,694 s each on 16 vCPUs (AMD EPYC).", "r²SCAN relaxation, in the main cell, 43 runs: 4 to 11 s each on one H100.", "HSE06 band edges, in the primitive cell (2 atoms): 8 s on 32 vCPUs (AMD EPYC).", "r²SCAN band edges, in the primitive cell, 2 runs (2 atoms): 6 to 22 s each on 32 vCPUs (AMD EPYC).", "HSE06 relaxation, in the main cell, 15 runs: 8 to 23 s each on one H100.", "r²SCAN single point, in the main cell on 2×2×2 k-points, 23 runs: 6 to 11 s each on one H100.", "r²SCAN single point, in the main cell, 10 runs: 4 to 6 s each on one H100.", "r²SCAN relaxation, in the large cell, 4 runs: 9 to 21 s each on one H100."]}